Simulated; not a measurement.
{"formula": "Ca2MgF6", "space_group": "P4_2/mnm", "property": "band gap", "method": {"name": "HSE06, without phonons or spin–orbit coupling, but for the values that name the coupling", "program": "dft"}, "values": {"band_gap_eV": 9.04, "gap_type": "direct", "valence_top_at": "Γ", "conduction_bottom_at": "Γ", "least_direct_gap_eV": 9.04, "band_gap_with_spin_orbit_eV": 9.04}, "structure": {"cell": {"a": 4.995, "c": 10.111}, "sites": [["Ca", "4e", 0, 0, 0.334], ["Mg", "2a", 0, 0, 0], ["F", "4f", 0.2846, 0.2846, 0], ["F", "8j", 0.315, 0.315, 0.349]], "relaxed_in": "r²SCAN", "starting_structure": "a calculated one from the Alexandria database"}, "ground_state": {"method": "r²SCAN", "program": "dft", "energy_above_hull_meV_per_atom": 70, "band_gap_eV": 7.64, "magnetic_order": "none"}, "notes_on_the_results": {"notes": ["Spin–orbit coupling doesn't change the gap in r²SCAN on this structure, and so is taken not to change HSE06's."], "on_the_method": {"known_error": "In our tests on 19 halides to which it gave over 6 eV, HSE06 was 2 eV narrower than the measured gap on average."}}, "run_times": {"this_property": ["HSE06 single point with band energies (18 atoms, 18 k-points, bands at 4 k-points): 16 s on 16 vCPUs (AMD EPYC).", "r²SCAN+SOC single point with band energies (18 atoms, 75 k-points, with a search for the band edges over many further k-points): 14 s on 16 vCPUs (AMD EPYC).", "Together these used 8.0 vCPU-minutes.", "Of these, the runs added for a study of the band edges with spin–orbit coupling (methods run: r²SCAN+SOC) used 3.7 vCPU-minutes.", "A calculation may also rest on runs that weren't added for it."]}}